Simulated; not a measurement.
{"formula": "CuRu3O12", "space_group": "R3c", "property": "a calculation that gave no result", "of": {"calculation": "the phonons' Boltzmann equation", "settings": {"functional": "r2SCAN", "temperature": 300, "grain": 100}}, "method": {"name": "the phonons' Boltzmann equation, for the crystal as relaxed in r²SCAN", "program": "dft"}, "notes": ["The remaining notes are on the crystal's structure and ground state.", "r²SCAN binds monovalent Cu in oxides too weakly against divalent Cu and the metal, by about 0.1 eV for each Cu atom in our test against measurement. So it makes Cu₂O unstable against CuO and Cu, though the real one is stable.", "r²SCAN can choose the wrong magnetic order, or give one to a crystal that really has none."], "caution": "The crystal's structure or ground state is in some doubt; see the notes after the results.", "structure": {"cell": {"a": 8.558, "c": 27.471}, "sites": [["Cu", "6a", 0, 0, 0], ["Ru", "18b", 0.0222, 0.4043, 0.254], ["O", "18b", 0.1158, 0.2298, 0.5386], ["O", "18b", 0.1399, 0.3739, 0.8983], ["O", "18b", 0.1954, 0.4246, 0.2883], ["O", "18b", 0.235, 0.4459, 0.6226]], "relaxed_in": "r²SCAN", "starting_structure": "a calculated one from the Alexandria database"}, "ground_state": {"method": "r²SCAN", "program": "dft", "energy_above_hull_meV_per_atom": 103, "magnetic_order": "ferrimagnetic", "kind_of_order_is_decided_in_this_method": false}, "notes_on_the_results": {"notes": ["The conductivity isn't settled, since in 1 of the first 2 pairs of displaced supercells the electrons settled with other magnetic moments than the crystal's at rest. The supercells have other k-points and another smearing than the ground state, which can change a metal's moments too.", "The remaining notes are on the crystal's structure and ground state.", "The magnetic order is undecided, since the lowest states are too close to rank with confidence.", "In r²SCAN, a gap as narrow as this crystal's is often half the real one, or less."]}, "run_times": {"this_calculation": ["Drawing of randomly displaced supercells: 3 s on 4 vCPUs (Intel Xeon).", "r²SCAN single point, 4 runs (spin-polarised): from 2.4 min (96 atoms, 18 k-points) to 6.2 min (160 atoms, 12 k-points) on 16 vCPUs (AMD EPYC), summing to 15 min.", "Together these used 4.0 vCPU-hours."]}}